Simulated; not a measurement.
{"formula": "Co2FeCl6", "space_group": "Ibam", "property": "relaxed structure and formation energy", "method": {"name": "r²SCAN+U+rVV10 (U = 2.3 eV on Co and 2.5 eV on Fe)", "program": "dft", "known_error": "On oxides and halides with a U in our tests, it missed measured formation enthalpies by 0.03 eV per atom and volumes by 2% on average. Its competing phases and elements may have used any of our builds. Put on one zero, their energies agreed within 0.13 meV per atom in nine of ten, but about one magnetic run in fifty ended in another state."}, "notes": ["A learned potential took the relaxation's first steps, and DFT finished it. No distortion of lower symmetry was looked for, except any that an order of spins or orbitals brings, so the crystal may be unstable against one.", "The hull is built from a list of measured and predicted phases of these elements, in the same method. Most of those were relaxed by a learned potential and then loosely by DFT, which in a few left the potential's cell as it was.", "The energies of the metals with a U, and of O₂, F₂ and Cl₂, each have a shift that is fitted to measured formation enthalpies.", "A label such as Cl1 counts that element's sites, in the structure's order.", "The formation energy is relative to Co's fitted energy, Fe's fitted energy and Cl₂'s fitted energy.", "Its gap is called direct or indirect in the zone of the magnetic cell, which is twice as large as the crystal's primitive cell and folds its bands.", "In our tests on five chlorides and bromides, the gap in r²SCAN with a U was up to 1.5 eV too narrow.", "r²SCAN+U+rVV10 can choose the wrong magnetic order, or give one to a crystal that really has none."], "caution": "Some of these results are doubtful; see the notes after them.", "values": {"formation_energy_eV_per_atom": -1.019, "energy_above_hull_meV_per_atom": 93, "band_gap_eV": 2.62, "gap_is_direct": false, "least_direct_gap_eV": 2.72, "density_g_per_cm3": 2.79, "volume_Å3_per_atom": 25.55, "magnetic_order": "antiferromagnetic", "kind_of_order_is_decided_in_this_method": true, "net_moment_μB_per_formula_unit": 0.0, "dimensions_of_bonding": 3, "is_polar": false, "nearest_neighbours_Å": {"Co–Cl": 2.27, "Fe–Cl": 2.32}, "neighbours": {"Co": "4 Cl (2 at 2.27 and 2 at 2.29 Å) [CoCl₄ tetrahedron, angles 104 to 118°]", "Fe": "4 Cl at 2.32 Å [FeCl₄ tetrahedron, angles 97 to 126°]", "Cl1": "2 Co at 2.29 Å (101° apart)", "Cl2": "1 Co at 2.27 Å and 1 Fe at 2.32 Å (Co–Cl–Fe 112°)"}, "shortest_distances_of_other_pairs_Å": {"Co–Co": 3.54, "Co–Fe": 3.81}, "lowest_mixture_of_other_formulas": [{"formula": "CoCl2", "space_group": "R-3m", "share_of_atoms": 0.667, "formation_energy_eV_per_atom": -1.06, "structure_is_from": "the Materials Project"}, {"formula": "FeCl2", "space_group": "C2/m", "share_of_atoms": 0.333, "formation_energy_eV_per_atom": -1.217, "structure_is_from": "the Materials Project"}], "energy_above_that_mixture_meV_per_atom": 93}, "structure": {"cell": {"a": 6.071, "b": 12.752, "c": 11.881}, "sites": [["Co", "8j", 0.1183, 0.1787, 0], ["Fe", "4a", 0, 0, 0.25], ["Cl", "8j", 0.2455, 0.348, 0], ["Cl", "16k", 0.2473, 0.3906, 0.3384]], "relaxed_in": "r²SCAN+U+rVV10 (U = 2.3 eV on Co and 2.5 eV on Fe)", "before_relaxation": {"source": "a calculated one from the Alexandria database", "space_group": "C2/c", "cell": {"a": 13.299, "b": 13.791, "c": 6.212, "beta": 114.07}, "sites": [["Co", "8f", 0.2326, 0.0792, 0.3728], ["Fe", "4e", 0, 0.2783, 0.25], ["Cl", "8f", 0.0953, 0.3731, 0.5697], ["Cl", "8f", 0.1089, 0.1867, 0.1285], ["Cl", "8f", 0.2036, 0.0693, 0.7066]]}}, "notes_on_the_results": {"notes": ["The crystal's relaxation moved far from the starting structure.", "The crystal's relaxation began in space group C2/c with 18 atoms in the primitive cell, and ended within 0.03 Å of the higher symmetry of space group Ibam.", "Through its 4 Cl, Co shares corners with 2 Co (Co–Cl–Co 101°) and 2 Fe. Through its 4 Cl, Fe shares corners with 4 Co.", "Another structure of this formula, one from Alexandria in space group C2/c, lies 5 meV per atom above the crystal, which counts as a tie, and its volume is about 4% larger.", "Occupations of the d shells' natural orbitals, out of 1 for each spin, with U = 2.3 eV on Co and 2.5 eV on Fe: Co, majority 1.00 × 4, 0.99 and minority 0.99 × 2, 0.13, 0.11, 0.09; Fe, majority 1.00 × 3, 0.99 × 2 and minority 0.98, 0.13, 0.07, 0.06, 0.05.", "The electrons with a U may settle in several states, and this is the lowest that a search found in this cell."]}, "run_times": {"relaxation_and_ground_state": ["The learned potential PET-OMat, first guess at the structure, which DFT may not use (18 atoms): 10 s on 4 vCPUs (AMD EPYC).", "r²SCAN+U+rVV10 single point, 31 runs (spin-polarised): from 8 s (18 atoms, 24 k-points) to 33 s (36 atoms, 36 k-points, light settings) on 16 vCPUs, summing to 9.5 min.", "r²SCAN+U+rVV10 single point (18 atoms, 24 k-points, light settings): 13 s on 4 vCPUs (AMD EPYC).", "r²SCAN+U+rVV10 search for the lowest filling of the orbitals, 2 runs (spin-polarised, light settings): 2.1 min (18 atoms, 12 k-points) and 2.2 min (36 atoms, 4 k-points) on 4 vCPUs.", "r²SCAN+U+rVV10 relaxation, 7 runs (spin-polarised): from 23 s (18 atoms, 90 k-points, 2 steps) to 88 s (36 atoms, 48 k-points, 2 steps) on 16 vCPUs, summing to 5.9 min.", "r²SCAN+U+rVV10 single point with band energies, 2 runs (36 atoms, 48 k-points, spin-polarised): 2.1 min (bands at 22 k-points) and 3.0 min (bands at 63 k-points) on 16 vCPUs (Intel Xeon).", "Together these used 5.8 vCPU-hours."]}}